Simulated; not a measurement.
{"formula": "Ca3Ge2", "space_group": "P4/mbm", "property": "magnetic ground state among collinear orders", "method": {"name": "r²SCAN", "program": "dft", "known_error": "On metals with no moment on V to Ni or in an f shell in our tests, it told rightly whether a magnet has a net moment or is an antiferromagnet in 4 of 7, gave moments to 7 of 18 that have no magnetic order, and made weak magnets' moments several times too large. Its competing phases and elements may have used any of our builds. Put on one zero, their energies agreed within 0.13 meV per atom in nine of ten, but about one magnetic run in fifty ended in another state."}, "notes": ["The moments are spins alone, and a site's is that within a sphere whose radius is about 0.4 of its atom's shortest bond.", "A label such as Ca2 counts that element's sites, in the structure's order."], "caution": "Some of these results are doubtful; see the notes after them.", "structure": {"cell": {"a": 7.816, "c": 4.382}, "sites": [["Ca", "2a", 0, 0, 0], ["Ca", "4h", 0.1715, 0.6715, 0.5], ["Ge", "4g", 0.3841, 0.8841, 0]], "relaxed_in": "r²SCAN", "starting_structure": "a calculated one from the Alexandria database"}, "values": {"magnetic_order": "antiferromagnetic", "kind_of_order_is_decided_in_this_method": false, "net_moment_μB_per_formula_unit": 0.0, "site_moments_μB": {"Ca2": [0.03, -0.03, 0.0]}, "list_of_orders": [{"order": "the ground state's order (spins opposed in all of the Ca2–Ca2 pairs at 4.40 Å)", "energy_meV_per_magnetic_atom": -14.3}, {"order": "spins opposed in all of the Ca2–Ca2 pairs at 4.40 Å and all at 5.80 Å", "energy_meV_per_magnetic_atom": -12.7}, {"order": "parallel spins", "energy_meV_per_magnetic_atom": 0}]}, "ground_state": {"method": "r²SCAN", "program": "dft", "energy_above_hull_meV_per_atom": 78}, "notes_on_the_results": {"notes": ["By their coarse meshes of k-points, the list's energies can be several meV off.", "The magnetic order is undecided, since the lowest states are too close to rank with confidence. One of them has a net moment of 0.5 μB per formula unit, and the values are for another. Spins are parallel out to 4.10 Å, and opposed in all of the Ca2–Ca2 pairs at 4.38 Å and in all at 6.00 Å. Each spin is spread over several atoms or lies between them. The spin density's absolute value adds up to 0.63 μB per formula unit, and the moments within atomic spheres, without their signs, to 0.03. The state that counts as parallel spins has a net moment of 0.47 μB per formula unit, though part of that state's own spin density is opposed, so that its absolute value adds up to 0.75. DFT often gives a metal weak moments that the real one lacks, so this one's may not be real.", "This is the lowest state found from 14 collinear starts. The list's distances and energies, per magnetic atom, are from rougher runs with fewer k-points, on the structure relaxed from parallel spins. With the two compared states relaxed and with the full k-points, this state lies 4.4 meV per magnetic atom below parallel spins. Most of the moment lies outside the spheres of the atoms that count as magnetic, so these energies aren't couplings between those atoms' spins. The list leaves out the starts that lost their opposed spins, or that were compared only on other k-points, and some higher states. On the structure relaxed from parallel spins, this order lies 3.5 meV per magnetic atom below them with the full k-points, and 6.4 below them with a finer mesh. The atoms that count as magnetic here are 1/3 of the Ca."]}}